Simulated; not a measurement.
{"formula": "CoPtSn4", "space_group": "P4/mmm", "property": "orbital make-up of the electronic states", "method": {"name": "r²SCAN, with Löwdin's projections of the states", "program": "our DFT code", "known_error": "In our tests on 61 crystals, our DFT code and VASP agreed within 0.05 eV on a centre and 1 point on a share nine times in ten, but another choice of orbitals often changes a share by 10 to 60% of itself, and typically moves a centre by 0.1 eV, or by 0.3 for an early metal's d and 0.7 for a metal's p."}, "notes": ["Our DFT code projects the states on free atoms' orbitals, made orthogonal by Löwdin's method, and our own script averages over energy, so counts and shares are approximate.", "A shell's centre is the mean energy of the middle 80% of its filled states, over all its element's atoms, and its marks are the means around their 10% and 90% points. Its count includes its share of the bonds, so a formally empty shell has one too.", "Energies are from the Fermi level, and states are counted down to −12 eV, or −17 for Sn 5s and Sn 5p. A shell may have gaps between its marks, so its centre is a mean and needn't be a level. Weight in a distant band can pull a mark far out, and the centre too.", "Densities of states are of both spins, and are converged to about 5%, except beside narrow peaks and in dips. Those at the Fermi level are averaged over about 0.1 eV, so beside a steep edge they take in its tail.", "The rest of the states lies in shells that aren't named, such as most elements' outer s, or in no orbital, as between the atoms. Most metals' empty p shells aren't projected on, so their neighbours' counts and shares take in part of that weight.", "These states are calculated without spin–orbit coupling, which would split Pt 5d and Sn 5p.", "The remaining notes are on the crystal's structure and ground state.", "r²SCAN puts the magnetic metals Cr, Fe and Co too low in energy beside many of their compounds, so one that has been made can seem unstable, most of all where that element is among its competing phases. r²SCAN puts grey tin, the reference for Sn, about 0.1 eV per atom too far below white tin, the metal (against the real difference in Mehl et al., arXiv:2010.07168). So a metal's formation energy can be about 0.1 eV too high for each Sn atom, as our fit to measured intermetallics also finds, with a wide scatter. That changes its energy above the hull only where elemental Sn is a competing phase."], "structure": {"cell": {"a": 4.438, "c": 6.372}, "sites": [["Co", "1a", 0, 0, 0], ["Pt", "1d", 0.5, 0.5, 0.5], ["Sn", "4i", 0, 0.5, 0.2375]], "relaxed_in": "r²SCAN", "starting_structure": "a calculated one from the Open Quantum Materials Database"}, "values": {"filled_shells": {"Co 3d": {"electrons_per_atom": 8.1, "centre_eV": -1.53, "lower_mark_eV": -2.9, "upper_mark_eV": -0.7}, "Pt 5d": {"electrons_per_atom": 9.0, "centre_eV": -4.12, "lower_mark_eV": -6.0, "upper_mark_eV": -2.3}, "Sn 5s": {"electrons_per_atom": 1.4, "centre_eV": -7.79, "lower_mark_eV": -10.7, "upper_mark_eV": -2.5}, "Sn 5p": {"electrons_per_atom": 2.6, "centre_eV": -3.95, "lower_mark_eV": -8.5, "upper_mark_eV": -0.9}}, "states_at_the_fermi_level_per_eV_per_atom": 0.27, "mean_states_per_eV_per_atom_in_ranges_from_the_fermi_level": {"−1.5 to 0 eV": 0.81, "−0.3 to 0 eV": 0.27, "0 to 0.3 eV": 0.32, "0 to 1.5 eV": 0.42}, "shares_at_the_fermi_level_percent": {"Sn 5p": 48, "Co 3d": 26, "Sn 5s": 12, "Pt 5d": 5, "the rest": 8}, "states_at_the_fermi_level_per_eV_per_atom_of_its_element": {"Co 3d": 0.42, "Pt 5d": 0.087, "Sn 5s": 0.048, "Sn 5p": 0.19}}, "ground_state": {"method": "r²SCAN", "program": "our DFT code", "energy_above_hull_meV_per_atom": 22, "magnetic_order": "none"}, "notes_on_the_results": {"notes": ["Within 1.5 eV of the Fermi level the density of states, per eV and atom and averaged over about 0.1 eV, is highest (1.43) at −1.40 eV. It stays above half of that from −1.68 to −0.68 eV, which reaches beyond those 1.5 eV. Within 1.5 eV of the Fermi level it is lowest (0.27) at the Fermi level.", "The remaining notes are on the crystal's structure and ground state.", "Another structure of this formula, one built by analogy with a form of CoNiSi₄, in space group R-3m, lies 8 meV per atom below the crystal."]}, "run_times": {"this_property": ["Our DFT code, r²SCAN single point with density of states (6 atoms, 384 k-points, 2,475-point k-mesh for the density of states): 26 s on 4 vCPUs (AMD EPYC)."]}}